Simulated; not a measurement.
{"formula": "TlCrO3", "space_group": "Pnma", "property": "electronic permittivity and Born charges", "method": {"name": "HSE06 perturbation theory, with the ions held, on the structure from r²SCAN+U (U = 1 eV on Cr), in its magnetic order", "program": "dft", "known_error": "In our tests of HSE06 on 15 magnetic insulators, beside four in which it gave no value or didn't finish, the electronic permittivity was typically 6% from the measured one, and no crystal's mean error was much over 10%, except in two compounds of Eu, whose values were 20 and 51% too high."}, "notes": ["The indices and the reflectance, at normal incidence, hold well below the gap and above the vibrations, and the polarisability is by Clausius and Mossotti's relation. A single permittivity is a mean over directions, and the single index and the reflectance follow from the mean electronic permittivity. The principal indices are listed lowest first, and the birefringence is their spread.", "Tensors have x along a and y in the plane of a and b, and a Born tensor is that of the atom at its site's listed position, with a row for each direction of the field. An element's sites are numbered in the structure's order.", "The structure's stability wasn't tested in HSE06.", "The values leave out spin–orbit coupling.", "The remaining notes are on the crystal's structure and ground state.", "In our tests on oxides, the gap in r²SCAN with a U missed measured ones by 0.5 eV on average, and was about as often too wide as too narrow.", "r²SCAN+U can choose the wrong magnetic order, or give one to a crystal that really has none."], "caution": "Some of these results are doubtful; see the notes after them.", "structure": {"cell": {"a": 5.43, "b": 7.675, "c": 5.323}, "sites": [["Tl", "4c", 0.0477, 0.25, 0.4853], ["Cr", "4a", 0, 0, 0], ["O", "4c", 0.4525, 0.25, 0.6068], ["O", "8d", 0.2014, 0.5571, 0.699]], "relaxed_in": "r²SCAN+U (U = 1 eV on Cr)", "starting_structure": "a calculated one from the Materials Project"}, "values": {"electronic_permittivity": 6.18, "refractive_index": 2.49, "principal_refractive_indices": [2.444, 2.498, 2.513], "birefringence": 0.069, "reflectance_below_the_gap": 0.182, "electronic_polarisability_Å3_per_formula_unit": 8.38, "electronic_permittivity_tensor": [[6.24, 0, 0], [0, 5.97, 0], [0, 0, 6.32]], "born_charges_e": [{"site": "Tl", "mean": 3.95, "tensor": [[4.0, 0, -0.25], [0, 3.84, 0], [0.22, 0, 4.01]]}, {"site": "Cr", "mean": 3.44, "tensor": [[3.56, -0.44, 0.35], [-0.2, 3.45, 0.42], [0.08, -0.02, 3.32]]}, {"site": "O1", "mean": -2.44, "tensor": [[-2.02, 0, -0.36], [0, -3.12, 0], [-0.3, 0, -2.19]]}, {"site": "O2", "mean": -2.47, "tensor": [[-2.77, 0.02, 0.65], [0.1, -2.08, -0.08], [0.52, -0.13, -2.57]]}]}, "ground_state": {"method": "r²SCAN+U", "program": "dft", "energy_above_hull_meV_per_atom": 50, "magnetic_order": "antiferromagnetic"}, "notes_on_the_results": {"notes": ["Where the gap without exact exchange is narrow or closed, as it is here, HSE06's electronic permittivity can be far off."]}, "run_times": {"this_property": ["HSE06 single point (20 atoms, 36 k-points, spin-polarised): 82 s on 16 vCPUs (Intel Xeon).", "HSE06 DFPT permittivity and Born charges with their ground state (20 atoms, 36 k-points, further k-points of its own for the field's response, spin-polarised): 35 min on 32 vCPUs (Intel Xeon).", "Together these used 19 vCPU-hours."]}}